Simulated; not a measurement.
{"title": "The binding of Mn–N pairs in Cu", "host": {"structure": "face-centred cubic", "space_group": "Fm-3m (225)", "sites_in_the_supercell": 108, "its_shortest_side_Å": 10.7}, "method": "Plane-wave PAW DFT in VASP 6.6.1, at 0 K and with no zero-point energy, in one periodic supercell of the ideal crystal. The learned potential PET-MAD proposed starts, and r²SCAN relaxed them. PBEsol and RPBE are single points on those structures, scaled to each one's own volume, and might themselves prefer others. All three share r²SCAN's corrections for a denser k-mesh and for elastic images. Relaxations were at a fixed lattice, at 420 eV on a 2×2×2 shifted mesh. The pairs' began shaken, and any symmetry that they nearly ended with was then made exact. The guests' values are from final single points at 500 eV, on a 4×4×4 shifted mesh, with Gaussian smearing of 0.2 eV extrapolated to none. The denser mesh is 6×6×6 shifted, with r²SCAN's density held, so VASP warns of its stress and forces, which aren't used. The potential relaxed 33 placings of the pair, and r²SCAN 3 of those: the nearest few, and the potential's lowest. So a lower form, or a bound one further apart, can have been missed. Sites are compared without the correction for images, with a replaced atom going to the bulk. Alone, Mn was relaxed with spin. The pairs were relaxed with spin, from one set of starting moments. A run with spin began with a few cycles of PBEsol+U, which aren't meant to converge, so that its moments started full. No value has a U.", "definitions": "A binding energy is the total energy of the two lone guests' cells, less that of the pair's cell and the perfect one, so it's positive where they attract. It's corrected for each cell's elastic energy with its periodic images, by point dipoles in an anisotropic continuum, from r²SCAN's stresses and stiffness in all three methods. Each guest is on the site that r²SCAN found lowest for it alone, of those listed as tried, and may shift in a pair. Only the lowest place of each sort is given, and another, such as a second kind of void, can lie within 0.03 eV. The host lacks only the atoms that the guests replace. No further vacancy, antisite or third guest takes part, and nothing precipitates, though any of those may lie far lower. Spins are collinear, with no spin–orbit coupling. A relaxation volume is that by which the free crystal would swell, and a moment is that in the atom's own sphere. A guest's neighbours are the host's atoms up to 0.35 Å beyond its nearest. A lone guest's offset of under 0.1 Å from its site may only be left from a shaken start.", "lab_check": "Pairs of a substitutional and an interstitial guest missed our mark against measurements. For O with Ti, V and Ta in Nb, r²SCAN binds too weakly by 0.19, 0.14 and 0.24 eV (27, 25 and 80%), so its mean error is 37% of their mean binding, where the mark was 30%. The signs and the order are right. Those measurements (Lauf and Altstetter, Acta Metall. 27, 1979) rest on a model of trapping in alloys of a few per cent. No other host, and no interstitial but O, was checked.", "known_errors": "The cell's size is probably the largest error. Going from 108 to 256 atoms moved r²SCAN's binding energy of the closest pair by 0.004 eV (2%) for Al–Al in Cu and 0.005 (10%) for Cu–Cu in Al, but by 0.08 (48%) for Ti–O in Al, whose greatest fell by 0.06 (60%). So one of under about 0.1 eV may be the cell's, even where the methods agree. Relaxing at the coarser settings can leave 0.02 eV, which is 20% of a weak binding of 0.1 eV. In five cases, denser meshes moved r²SCAN's by up to 0.024 eV (at most 14% of a case's largest), and the other two methods', with the shared correction, by up to 0.04 (at most 42%). In two, a higher cutoff with harder datasets moved them by up to 0.008 eV (5%). Those tests moved a lone guest's relaxation volume by up to 1.3 Å³ (20%). A harder search with the same potential, from another seed, found no lower pair in 6 of 6 cases. All these tests were in Al or Cu, but for one of the self-consistent mesh in Mo. Halving the smearing moves a binding energy by 0.005 eV on average (5% of a weak one), and by up to 0.025. No second code has repeated these values.", "host's_volume_per_atom_Å³": {"r²SCAN": 11.39, "PBEsol": 11.31, "RPBE": 12.41}, "lone_guests_in_r²SCAN": {"Mn": {"site": "in place of Cu", "neighbours_Å": "12 Cu at 2.56", "off_its_site_Å": 0.0, "Bader_charge": 0.72, "moment_μB": 3.93, "relaxation_volume_Å³": 3.6, "principal_elastic_dipoles_eV": [3.7, 3.7, 3.7]}, "N": {"site": "between the sites", "other_sites_tried_eV_above_it": {"off-centre in a vacancy of Cu": 0.79}, "neighbours_Å": "6 Cu at 1.92", "Bader_charge": -1.2, "relaxation_volume_Å³": 10.0, "principal_elastic_dipoles_eV": [10.2, 10.2, 10.2]}}, "pairs": [{"distance_Å": 1.85, "binding_energy_eV": {"r²SCAN": 0.574, "PBEsol": 0.801, "RPBE": 0.664}, "of_which_the_corrections_eV": {"for_images": 0.009, "to_the_densest_mesh": -0.018}, "r²SCAN": {"shared_neighbours": 4, "change_in_relaxation_volume_Å³": -1.2, "host's_largest_move_Å": 0.15, "Mn": {"neighbours_Å": "4 Cu at 2.51, 4 Cu at 2.59, 4 Cu at 2.71", "off_its_site_Å": 0.1, "Bader_charge": 0.82, "moment_μB": 3.52}, "N": {"neighbours_Å": "4 Cu at 1.93, 1 Cu at 1.94", "Bader_charge": -1.26, "moment_μB": -0.08}}}, {"distance_Å": 3.09, "binding_energy_eV": {"r²SCAN": 0.009, "PBEsol": -0.012, "RPBE": -0.002}, "of_which_the_corrections_eV": {"for_images": 0.014, "to_the_densest_mesh": -0.01}, "r²SCAN": {"shared_neighbours": 3, "change_in_relaxation_volume_Å³": -0.2, "host's_largest_move_Å": 0.15, "Mn": {"neighbours_Å": "3 Cu at 2.54, 6 Cu at 2.58, 3 Cu at 2.61", "off_its_site_Å": 0.03, "Bader_charge": 0.74, "moment_μB": 3.97}, "N": {"neighbours_Å": "3 Cu at 1.92, 3 Cu at 1.93", "Bader_charge": -1.21, "moment_μB": 0.02}}}, {"distance_Å": 4.05, "binding_energy_eV": {"r²SCAN": 0.008, "PBEsol": 0.014, "RPBE": 0.016}, "of_which_the_corrections_eV": {"for_images": 0.013, "to_the_densest_mesh": -0.009}, "r²SCAN": {"shared_neighbours": 1, "change_in_relaxation_volume_Å³": -0.1, "host's_largest_move_Å": 0.14, "Mn": {"neighbours_Å": "1 Cu at 2.51, 1 Cu at 2.54, 4 Cu at 2.55, 2 Cu at 2.56, 2 Cu at 2.57, 2 Cu at 2.58", "off_its_site_Å": 0.03, "Bader_charge": 0.72, "moment_μB": 3.92}, "N": {"neighbours_Å": "2 Cu at 1.91, 4 Cu at 1.92", "Bader_charge": -1.21, "moment_μB": 0.0}}}], "greatest_binding_energy_of_these_eV": {"r²SCAN": 0.574, "PBEsol": 0.801, "RPBE": 0.664}, "the_methods'_agreement": {"the_closest_form": "attracts in r²SCAN, PBEsol and RPBE", "each_method's_lowest_form": "attracts in r²SCAN, PBEsol and RPBE", "methods_that_prefer_another_form_than_r²SCAN's_by_over_0.02_eV": "none"}, "pairing_constant": {"about": "The number of pairs over the product of the lone guests' numbers, all three counted per host atom, in a dilute solution at equilibrium. It's summed over the listed forms that bind, each by its number of orientations, and has no vibrational or magnetic entropy, so it's good only to an order of magnitude at best. It's less sure where a lone guest rattles on its site, as F does in Cu, whose 24 orientations could as well count as one. The guests may not move fast enough to reach it.", "log10_at_100_°C": {"r²SCAN": 8.5, "PBEsol": 11.6, "RPBE": 9.7}, "log10_at_400_°C": {"r²SCAN": 5.1, "PBEsol": 6.8, "RPBE": 5.7}}, "atoms_near_r²SCAN's_lowest_pair_Å": "Mn 0.00 0.00 0.00; N 0.00 0.00 1.85; Cu 1.93 0.00 1.90; Cu -1.93 0.00 1.90; Cu 0.00 1.93 1.90; Cu 0.00 -1.93 1.90; Cu 0.00 0.00 3.79; Cu 1.83 0.00 -1.73; Cu -1.83 0.00 -1.73; Cu 0.00 1.83 -1.73; Cu 0.00 -1.83 -1.73; Cu 1.83 1.83 0.07; Cu -1.83 1.83 0.07; Cu 1.83 -1.83 0.07; Cu -1.83 -1.83 0.07; Cu 1.82 1.82 3.70; Cu -1.82 1.82 3.70; Cu 1.82 -1.82 3.70; Cu -1.82 -1.82 3.70", "run_times": ["a reference's energy against its size, by r²SCAN in VASP (1 atoms): 138 s on 32 vCPUs (AMD EPYC).", "a reference's energy against its size, by PBEsol in VASP (1 atoms): 50 s on 32 vCPUs (AMD EPYC).", "a reference's energy against its size, by RPBE in VASP (1 atoms): 55 s on 32 vCPUs (AMD EPYC).", "a relaxation by r²SCAN at the quick settings, in VASP, 9 runs (108 to 109 atoms): 539 to 7,722 s each on 32 vCPUs (AMD EPYC, Intel Xeon).", "the strained host, for its stiffness, by r²SCAN in VASP, 6 runs (1 atoms): 391 to 592 s each on 32 vCPUs (AMD EPYC).", "tests of the perfect cell for a distortion and a moment, by r²SCAN in VASP (108 atoms): 4,659 s on 32 vCPUs (AMD EPYC).", "a single point by r²SCAN at the final settings, and on a denser mesh with its density held, in VASP, 7 runs (108 to 109 atoms): 1,331 to 20,187 s each on 32 vCPUs (AMD EPYC, Intel Xeon).", "a search with the learned potential PET-MAD, 6 runs: 26 to 166 s each on 8 vCPUs (AMD EPYC, Intel Xeon).", "a single point by PBEsol at the final settings, in VASP, 6 runs (108 to 109 atoms): 366 to 7,514 s each on 32 vCPUs (AMD EPYC, Intel Xeon).", "a single point by RPBE at the final settings, in VASP, 6 runs (108 to 109 atoms): 449 to 5,747 s each on 32 vCPUs (AMD EPYC)."]}